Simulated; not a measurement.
{"formula": "BP", "space_group": "P6_3mc", "property": "point defect", "of": {"defect": "interstitial B"}, "method": {"name": "r²SCAN supercell at one k-point, searched from several starting structures in PBEsol, corrected for its size, and set against HSE06's band edges", "program": "VASP 6.6.1, with our DFT code for the band edges and the permittivity, and pydefect 0.10.1 for the correction", "known_error": "This sort of defect wasn't checked systematically, but donors' levels deeper than 0.1 eV were 0.4 eV from measured ones on average, and anion vacancies' 0.6 eV; formation energies were 0.5 eV off for Schottky and Frenkel pairs, nearly all in halides, and a like calculation of neutral oxygen vacancies was 0.8 eV off."}, "notes": ["The remaining notes are on the crystal's structure and ground state.", "A real form can lie above another if it is made at high pressure or temperature. DFT can also misrank two forms, as r²SCAN puts rutile above anatase, and hcp Co above bcc.", "The gap in r²SCAN is typically 20 to 30% too narrow, by our tests."], "caution": "Some of these results are doubtful; see the notes after them.", "structure": {"cell": {"a": 3.191, "c": 5.295}, "sites": [["B", "2b", "1/3", "2/3", 0], ["P", "2b", "1/3", "2/3", 0.3742]], "relaxed_in": "r²SCAN", "starting_structure": "a calculated one from the Materials Project"}, "values": {"host_band_gap_eV": 1.71, "stable_charges": null, "transition_levels": [{"charges": "+1/0", "above_valence_band_eV": null, "below_conduction_band_eV": null}, {"charges": "0/-1", "above_valence_band_eV": null, "below_conduction_band_eV": null}], "formation_energy_with_fermi_level_at_valence_band_top_eV": {"+2": 5.7, "+1": 5.2, "0": null, "-1": 7.29, "-2": 9.88}, "formation_energy_with_fermi_level_in_mid_gap_eV": null, "growth_for_these_energies": {"favours_the_defect": "most", "chemical_potentials_from_elements_at_0_K_eV": {"B": -0.27}, "in_equilibrium_with": ["solid B₆P from the Materials Project"]}, "opposite_growth": {"chemical_potentials_from_elements_at_0_K_eV": {"B": -0.94}, "in_equilibrium_with": ["elemental P"], "adds_to_formation_energy_eV": 0.67}, "unpaired_electrons": {"+1": 0, "0": 1, "-1": 0}}, "ground_state": {"method": "r²SCAN", "program": "our DFT code", "energy_above_hull_meV_per_atom": 14, "magnetic_order": "none"}, "notes_on_the_results": {"notes": ["Charges from +3 to −3 were calculated, in a supercell of 72 atoms whose images lie 9.6 Å apart. There, at one mean-value k-point, away from Γ, VASP relaxed about 36 defect structures with PBEsol, and then, with r²SCAN, the best at each charge that the defect held. A relaxation stops, often at its first step in the second functional, once it is predicted to gain under 4 meV more in the first or 8 meV in the second, and that gain is counted. One that runs out of steps may have up to 50 meV left. The size correction (after Kumagai and Oba) uses a static permittivity of 8.6 to 9.1 by axis.", "Aligned by the mean electrostatic potential, HSE06's valence-band top lies 0.38 eV below r²SCAN's, and its conduction-band bottom 0.11 eV above r²SCAN's, whose gap is 1.22 eV with the supercell's settings. Unless it is said below, a deep level stays put while those edges move, so its depth changes by that edge's shift.", "The charges' crossing (+1/−1) lies 1.04 eV above the valence-band top.", "At a charge of +1, it has 3 B at 1.77 to 1.88 Å and 3 P at 1.89 to 1.98 Å. At a charge of −1, it has 2 B at 1.63 to 1.66 Å and 1 P at 1.78 Å, and one P atom has moved 1.0 Å away from it. At a charge of 0 the defect has the localised electron. 40% of its orbital is on one B, with 8% on another B nearby. The first B's 3 bonds to P, of 1.89 to 1.98 Å, change by between −0.15 and +0.40 Å. The B moves 0.47 Å relative to those neighbours. A bond breaks between two B, which part from 1.88 to 2.50 Å.", "From its element at 0 K, whatever else that would form, it costs 0.27 eV less.", "The following capture's numbers are only for information, and aren't settled, since the energy of one of its two charges isn't. At a charge of 0 the defect can capture a hole from the valence-band top, which frees 1.00 eV. The atoms then move, by 3.5 amu^½ Å in mass-weighted distance, and give 0.51 eV to phonons, so the emission peaks at 0.49 eV. By the forces that set off that motion, the phonons' mean energy is 42 meV, and so the Huang–Rhys factor is 12. That makes the band 0.35 eV wide at half its height in the cold, and 0.42 eV at 300 K. The two states' parabolas cross 0.12 eV up, which is the classical barrier to capture without light. Any error in HSE06's gap passes into these energies.", "At a charge of 0 the electron is loosely trapped. In our tests such ones came out up to 1.1 eV deeper than in HSE06, so that charge's energy and levels aren't settled. That charge may be the lowest in mid-gap, so the energy there isn't settled.", "These numbers aren't settled, and are only for information. The charges that came out stable are +1, 0 and −1. With the Fermi level at the valence-band top, the formation energy came out at 6.20 eV at a charge of 0. A localised carrier's energy is from an orbital of the distorted cell without it, and moves with its band edge from r²SCAN to HSE06. Counted from the valence-band top, the runs put the level (+1/0) at 1.00 eV and the level (0/−1) at 1.09 eV. In mid-gap the formation energy came out at 6.05 eV.", "With the Fermi level at the valence-band top, the formation energy is 7.85 eV at a charge of +3 and 13.04 eV at −3. By these runs those charges are never stable, and in a larger cell the defect may not keep them.", "At a charge of −2, where it isn't stable, the last carriers may be the band's own, which only so small a cell holds near the defect. Only the nearest neighbours are listed, so longer bonds may be left out.", "The search started with this B in the crystal's open spaces, in a bond, and sharing a site with an atom of each element, though the outermost charges may have begun only in the open spaces. Where that left a charge with several likely forms, r²SCAN relaxed each, and chose among them. A lower form that none of the starts leads to isn't ruled out.", "The remaining notes are on the crystal's structure and ground state.", "The crystal lies 14 meV per atom above another structure of this formula, a measured one (COD 9008835) in space group F-43m."]}, "run_times": {"this_property": ["Our DFT code, r²SCAN single point (4 atoms, 245 k-points): 3 s on 4 vCPUs (Intel Xeon 6975P-C).", "Our DFT code, HSE06 single point with band energies (4 atoms, 405 k-points, bands at 1 k-point): 20 s on 16 vCPUs (Intel Xeon).", "Our DFT code, r²SCAN single point with band energies (4 atoms, 486 k-points, bands at 4 k-points): 3 s on 4 vCPUs (Intel Xeon 6975P-C).", "Our DFT code, r²SCAN DFPT Γ-point phonons, permittivity and Born charges with their ground state (4 atoms, 405 k-points, further k-points of its own for the field's response): 23 s on 4 vCPUs (Intel Xeon).", "pydefect, finite-size charge corrections, 51 runs: 2 to 4 s each on 4 vCPUs, summing to 2.2 min.", "Its runs, timed or not, include those on the perfect crystal, and any on an element, but not those behind its hull of competing phases."]}}